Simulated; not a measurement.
{"subject": "Segregation of Si in place of Sc to the Σ11 (113)[1-10] symmetric tilt boundary of Al3Sc (L12)", "series": ["Guests in place of Sc at the Σ11 (113)[1-10] symmetric tilt boundary of Al3Sc (L12), in which the guest changes", "Si in place of Sc at the grain boundaries of Al3Sc (L12), in which the boundary changes"], "method": "Plane-wave PAW r²SCAN, at a cutoff of 330 eV, with no spin–orbit coupling, zero-point energy or entropy. The periodic cell has 176 sites and one guest for every 1.11 nm² of the boundary, 10.0 Å from its images. Its size is fixed, and its second boundary, whose atoms are held, is 13.8 Å away. The learned potential PET-MAD proposed forms at the boundary from 34 starts. r²SCAN relaxed 7 of those forms, mostly the likeliest to be lowest. The perfect crystal, in a cell of 108 sites, was searched likewise. Throughout, the perfect crystal included, the guest replaces one Sc atom. It may prefer another sort of site, which isn't compared here. A guest beside a vacancy wasn't tried, and a large one may lie lower there. Relaxations ran to 0.015 eV/Å, looser than the program's default, on 4 k-points with a Gaussian smearing of 0.25 eV. Each energy is a single point on 18 k-points, at a smearing of 0.15 eV, with a search for lower electronic states, extrapolated to no smearing. In those the program solves a few k-points and interpolates to the rest, which isn't its default, and the search's trials take a coarser mesh. The other cells' meshes are about as dense. The other methods are such single points on r²SCAN's lowest structures, scaled to their own volume of Al3Sc: PBEsol (300 eV, lengths × 0.9961) and RPBE (300 eV, lengths × 1.0128). Neighbours are an element's atoms up to 1.25 times as far as its nearest. A Bader charge is left out where the program warned that the basins are ill-defined. A segregation energy is a form's energy less that of the guest's lowest form in the perfect crystal, so a negative one means that the boundary binds it. Whether the guest would dissolve or precipitate isn't tested.", "known_errors": "In our tests on 6 cases in conducting compounds, twice the area moved the lowest segregation energy by 0.03 eV on average (3% of the mean size, and at most 0.05 eV), and the change in the work of separation by 0.02 eV on average (2% of the mean size, and at most 0.03 eV). Harder searches on other potentials found a form over 0.05 eV lower, in the bulk or at the boundary, in 1 of 20 random cases, and on the faces in 1 of 20. The wider cells were of NiAl, RuAl and TiN, the searches were in those, ZrN and TaN, and neither had a silicide or an antisite.", "lab_check": "Too few measurements could be compared to pass or fail our segregation energies in conducting compounds. Against the only one, a loosely measured free energy in NiAl, r²SCAN bound the guest too strongly, by 438% of the measured size.", "clean_boundary": {"method": "r²SCAN", "crystal": "L12", "sigma": 11, "disorientation_deg": 50.48, "energy_J_m2": 0.538, "excess_volume_A": 0.29, "work_of_separation_J_m2": 2.57, "roomiest_hole_radius_A": 2.23, "roomiest_hole_radius_in_the_bulk_A": 2.04, "repeat_in_coincidence_cells": 1, "found_by": "A search of 1,468 trials on interatomic potentials, ranked by the learned PET-MAD, varied the grains' slide, the boundary's number of atoms and its repeat, at the crystal's composition. r²SCAN relaxed the lowest candidates, and this is the lowest of those that ended soundly, or the simplest that ties with it."}, "in_the_perfect_crystal": [{"form": "in place of Sc", "r²SCAN": {"site_without_the_guest": {"neighbours": "12 Al at a mean 2.89 Å", "Voronoi_volume_A3": 17.1}, "guest_to_neighbours_A": {"Al": [2.81, 2.81, 2.82, 2.82, 2.82, 2.82, 2.82, 2.83, 2.83, 2.83, 2.83, 2.83]}, "guest_Voronoi_volume_A3": 15.9, "largest_move_of_the_host_A": 0.07, "guest_Bader_charge_e": -1.08}}], "at_the_boundary": [{"form": "in place of Sc, 1.4 Å from the plane", "such_places_per_nm2": 3.61, "r²SCAN": {"site_without_the_guest": {"neighbours": "10 Al at a mean 2.91 Å and 1 Sc at a mean 2.94 Å", "Voronoi_volume_A3": 18.3}, "guest_off_that_site_A": 0.76, "guest_to_neighbours_A": {"Al": [2.46, 2.57, 2.58, 2.59, 2.9, 2.94], "Sc": [2.73, 3.34]}, "guest_Voronoi_volume_A3": 16.9, "largest_move_of_the_host_A": 0.29, "guest_Bader_charge_e": -2.16, "segregation_energy_eV": -1.36}}, {"form": "in place of Sc, on the plane (the roomiest site)", "such_places_per_nm2": 1.81, "r²SCAN": {"site_without_the_guest": {"neighbours": "12 Al at a mean 2.95 Å", "Voronoi_volume_A3": 18.6}, "guest_off_that_site_A": 1.35, "guest_to_neighbours_A": {"Al": [2.4, 2.45, 2.46, 2.64, 2.64], "Sc": [2.91, 2.91]}, "guest_Voronoi_volume_A3": 17.6, "largest_move_of_the_host_A": 0.2, "guest_Bader_charge_e": -2.66, "segregation_energy_eV": -0.37}}, {"form": "in place of Sc, 2.6 Å from the plane", "such_places_per_nm2": 3.61, "r²SCAN": {"site_without_the_guest": {"neighbours": "12 Al at a mean 2.90 Å", "Voronoi_volume_A3": 17.3}, "guest_off_that_site_A": 0.54, "guest_to_neighbours_A": {"Al": [2.59, 2.6, 2.66, 2.71, 2.75, 2.8, 2.87, 2.98, 3.0, 3.19, 3.22]}, "guest_Voronoi_volume_A3": 16.5, "largest_move_of_the_host_A": 0.11, "guest_Bader_charge_e": -1.73, "segregation_energy_eV": -0.36}}, {"form": "in place of Sc, 3.8 Å from the plane (the tightest site)", "such_places_per_nm2": 3.61, "r²SCAN": {"site_without_the_guest": {"neighbours": "12 Al at a mean 2.89 Å", "Voronoi_volume_A3": 17.1}, "guest_off_that_site_A": 0.47, "guest_to_neighbours_A": {"Al": [2.6, 2.6, 2.63, 2.63, 2.7, 2.85, 2.85, 3.01, 3.05, 3.06, 3.21, 3.21]}, "guest_Voronoi_volume_A3": 16.1, "largest_move_of_the_host_A": 0.09, "guest_Bader_charge_e": -1.94, "segregation_energy_eV": -0.13}}], "lowest_form": {"segregation_energy_eV": {"r²SCAN": -1.36, "PBEsol": -1.17, "RPBE": -1.13}, "agreement": "The methods agree on the sign. In r²SCAN, PBEsol and RPBE the boundary binds the guest. They span 0.23 eV, or 17% of the largest."}, "cohesion": {"method": "The cell is parted at the weakest cut that was found for the clean boundary (others may be as weak) by 13 Å of vacuum, with a dipole correction, and relaxed. The change in the work of separation is the guest's energy on the faces less that in its lowest form at the boundary (Rice and Wang's measure), so a positive one strengthens it and a negative one embrittles it. This is ideal brittle parting, with no plasticity, and it matters only as far as the guest gathers there. r²SCAN relaxed 5 of the potential's forms on the faces.", "lab_check": "Too few measurements could be compared to pass or fail our changes to cohesion in conducting compounds. r²SCAN had the right sign for 0 of 2 guests that mechanical tests find to strengthen NiAl's boundaries, or for 2 of 2 with the guest left where the cut finds it. No other compound was checked.", "with_the_guest_in_its_lowest_form_on_or_just_under_either_face": {"form": "0.6 Å beyond the outermost plane of a face that ends in Al and Sc, with one Sc site left empty 3.6 Å away", "r²SCAN": {"site_without_the_guest": {"neighbours": "7 Al at a mean 2.88 Å"}, "guest_off_that_site_A": 3.63, "guest_to_neighbours_A": {"Al": [2.4, 2.46, 2.47], "Sc": [3.3, 3.4, 3.51]}, "largest_move_of_the_host_A": 0.57, "change_in_work_function_eV": 0.41, "segregation_energy_eV": -2.29}, "change_in_work_of_separation_eV_per_guest": {"r²SCAN": -0.94, "PBEsol": -0.59, "RPBE": -0.77}, "at_this_coverage": {"r²SCAN": {"J_m2": -0.14, "percent_of_the_clean_work": -5.3}}, "agreement": "The methods agree on the sign. In r²SCAN, PBEsol and RPBE it lowers the work of separation of the boundary. They span 0.35 eV, or 37% of the largest."}, "with_the_guest_left_where_that_cut_finds_it": {"form": "in place of Sc, in the outermost plane of a face that ends in Al and Sc", "r²SCAN": {"site_without_the_guest": {"neighbours": "7 Al at a mean 2.88 Å"}, "guest_off_that_site_A": 0.97, "guest_to_neighbours_A": {"Al": [2.4, 2.49, 2.55, 2.93], "Sc": [3.07]}, "largest_move_of_the_host_A": 0.22, "guest_Bader_charge_e": -1.8, "change_in_work_function_eV": 0.21, "segregation_energy_eV": -1.5}, "change_in_work_of_separation_eV_per_guest": {"r²SCAN": -0.14, "PBEsol": -0.11, "RPBE": -0.11}, "at_this_coverage": {"r²SCAN": {"J_m2": -0.02, "percent_of_the_clean_work": -0.8}}, "agreement": "The methods agree on the sign. In r²SCAN, PBEsol and RPBE it lowers the work of this parting, which isn't the easiest. They span 0.03 eV, or 21% of the largest."}}, "structure": {"about": "The lowest form at the boundary, relaxed in r²SCAN, in Å, from the guest outwards. The boundary is normal to z.", "cell": [[11.559, 0.0, 0.0], [-2.89, 9.584, 0.0], [0.0, 0.0, 27.679]], "atoms": "Si 0.00 0.00 0.00; Al 0.47 -2.11 -1.17; Al -1.20 -1.70 1.50; Al -2.50 0.65 0.12; Al -1.02 0.25 -2.37; Sc 0.40 0.64 2.62; Al 1.94 -1.62 1.41; Al 1.81 0.22 -2.30; Al -0.99 2.78 -1.05; Al 3.14 0.61 0.10; Sc -2.45 -1.95 -1.15; Al 1.81 2.79 -1.06; Al 0.42 3.41 1.42; Al -2.51 0.64 2.85; Sc 3.35 -1.99 -1.19; Al -1.04 -4.16 0.08; Sc -2.50 3.23 1.46; Sc 0.41 2.40 -3.61; Al 3.32 0.62 2.80; Al 0.41 -1.98 3.94; Al -1.02 -2.41 -3.61; Al -3.94 -1.54 1.45; Al 1.87 -4.15 0.08; Al -3.91 0.19 -2.39; Al 1.86 -2.41 -3.62; Sc 3.32 3.22 1.44; Al 0.42 -0.23 -4.83; Al -3.90 2.83 -1.10; Al -2.47 2.37 -3.59; Al -1.02 2.83 3.95; Al -1.06 -4.16 2.81; Sc -2.49 -1.97 4.06; Al 4.72 -1.52 1.44; Al 1.85 2.82 3.94; Sc 0.41 -4.61 -2.40; Al 4.73 0.19 -2.40; Al 1.87 -4.12 2.79; Al -1.02 0.20 5.23; Al 3.29 2.37 -3.59; Sc -5.40 0.64 -0.02; Sc -2.47 -0.24 -4.85; Al 1.84 0.21 5.21; Sc 3.30 -1.96 4.05; Al 4.71 2.84 -1.10; Al -3.91 -4.12 0.08; Al -2.48 -4.60 -2.36; Al -3.91 -2.42 -3.61; Sc 3.31 -0.24 -4.85; Al 3.30 -4.61 -2.36; Sc -5.38 0.64 2.92; Al -3.92 2.84 4.00; Al 4.76 -4.12 0.08; Al -3.92 -4.13 2.79; Al 4.76 -2.42 -3.63; Al -1.03 1.94 -6.08; Al -5.37 3.31 1.43; Al -3.92 0.19 5.29; Al 6.21 -2.00 -1.12; Al 1.86 1.94 -6.08; Sc 0.42 -2.84 -6.07; Al -1.03 4.55 -4.86; Al 4.73 2.84 3.99; Al 4.74 -4.11 2.78; Sc -5.36 2.38 -3.58; Sc 0.41 2.38 6.46; Al 1.86 4.55 -4.86; Sc 0.42 -4.59 5.25; Al -1.03 -2.42 6.49; Al 4.73 0.19 5.28; Al 1.85 -2.41 6.48; Al -2.47 -2.86 -6.08; Al -5.36 -0.23 -4.86; Al -2.47 2.37 6.46; Al -2.48 -4.60 5.25; Al -1.03 -0.68 -7.32; Al 3.31 -2.85 -6.09; Al -3.92 1.94 -6.08; Al 1.87 -0.68 -7.32; Al 3.29 2.37 6.47; Al 6.18 -2.02 4.00; Al 3.30 -4.60 5.23; Al -3.93 4.55 -4.86; Al 0.41 -0.23 7.71; Al 4.76 1.94 -6.09; Al -3.93 -2.43 6.50; Sc 6.19 -4.59 -2.39; Sc -2.47 -0.24 7.73; Al -3.91 -0.67 -7.33; Sc 3.29 -0.24 7.72; Al 4.75 -2.43 6.50; Sc 0.42 4.11 -7.35; Al 0.42 1.50 -8.59; Sc -5.37 2.37 6.47; Al 4.75 -0.67 -7.33; Al -2.47 4.12 -7.34; Al -1.03 4.54 7.72; Sc -2.47 1.50 -8.56; Al 3.31 4.12 -7.35; Sc 6.20 -2.85 -6.09; Al 1.85 4.54 7.73; Al -1.03 -3.29 -8.54; Al -1.03 1.94 8.96; Sc 3.31 1.50 -8.56; Sc 6.18 -4.61 5.26; Al 1.86 -3.29 -8.54; Al 1.86 1.94 8.96; Sc 0.41 -2.85 8.95; Al -5.37 -0.24 7.75; Al -6.80 4.55 -4.86; Al -2.48 -2.86 8.95; Al -3.92 4.54 7.73; Sc 0.42 -1.14 -9.79; Al -3.92 -3.29 -8.55; Al 3.30 -2.86 8.95; Al -3.92 1.94 8.96; Sc -5.36 4.11 -7.36; Al -2.47 -1.09 -9.84; Al -5.36 1.50 -8.59; Al -1.03 -0.68 10.20; Al 4.75 -3.29 -8.54; Al 4.75 1.94 8.96; Al 1.86 -0.68 10.20; Al 3.31 -1.09 -9.84; Al -1.03 3.64 -9.84; Al 1.87 3.64 -9.84; Al -3.92 -0.68 10.20; Sc 0.41 4.11 10.22; Al -1.02 1.02 -11.05; Al -3.91 3.64 -9.84; Sc -5.36 -1.14 -9.78; Al 1.85 1.02 -11.05; Sc 6.19 -2.86 8.96; Al -6.81 4.54 7.73; Al 4.74 -0.68 10.20; Al -2.48 4.12 10.21; Al 3.30 4.11 10.22; Al 0.41 1.50 11.46; Al 0.42 -3.73 -11.02; Al -3.93 1.02 -11.05; Sc -2.47 1.50 11.43; Sc -2.47 -3.74 -10.93; Al -1.03 -3.29 11.42; Sc 3.30 1.49 11.44; Sc 3.31 -3.74 -10.93; Al 1.86 -3.29 11.42; Al 4.76 1.02 -11.05; Sc -5.37 4.11 10.23; Al -6.81 3.64 -9.85; Al -3.92 -3.29 11.42; Al -1.00 -1.57 -12.40; Al 1.83 -1.57 -12.40; Sc 0.42 -1.14 12.65; Al -5.37 1.50 11.46; Al 4.75 -3.29 11.42; Al 0.42 3.15 -12.40; Al -2.47 -1.09 12.71; Sc -2.47 3.28 -12.40; Al -3.95 -1.57 -12.40; Al 6.20 -3.73 -11.02; Al 3.30 -1.09 12.71; Sc 3.31 3.28 -12.40; Al -1.04 3.64 12.72; Al 1.87 3.64 12.72; Al 4.78 -1.57 -12.40; Al -3.91 3.64 12.72; Sc -5.36 -1.14 12.66; Al -1.02 1.02 -13.76; Al -5.36 3.15 -12.40; Al 1.85 1.02 -13.76; Al 0.42 -3.73 -13.79; Al -3.93 1.02 -13.76; Sc -2.47 -3.74 13.81; Al 4.76 1.02 -13.76; Sc 3.31 -3.74 13.81; Al -6.82 3.64 12.72; Al 6.20 -3.73 -13.79"}, "run_times": ["relaxations with the learned potential PET-MAD, which propose the guest's sites, 3 runs (108 to 176 atoms): 98 to 285 s each on 16 vCPUs (AMD EPYC, Intel Xeon).", "r²SCAN relaxation, 18 runs (108 to 176 atoms): 29 to 1,129 s each on 8 vCPUs (AMD EPYC, Intel Xeon).", "r²SCAN single point, with a search for lower electronic states, in the DFT code, 2 runs (108 atoms): 216 to 340 s each on 8 vCPUs (AMD EPYC, Intel Xeon).", "PBEsol stresses of the perfect crystal, for its lattice, in the DFT code (4 atoms): 5 s on 16 vCPUs (AMD EPYC).", "PBEsol single point, with a search for lower electronic states, in the DFT code, 2 runs (108 atoms): 83 to 84 s each on 8 vCPUs (AMD EPYC).", "RPBE stresses of the perfect crystal, for its lattice, in the DFT code (4 atoms): 5 s on 16 vCPUs (AMD EPYC).", "RPBE single point, with a search for lower electronic states, in the DFT code, 2 runs (108 atoms): 97 to 205 s each on 8 vCPUs (AMD EPYC, Intel Xeon).", "r²SCAN single point, with a search for lower electronic states, in the DFT code, 6 runs (176 atoms): 654 to 2,302 s each on 16 vCPUs (AMD EPYC, Intel Xeon).", "PBEsol single point, with a search for lower electronic states, in the DFT code (176 atoms): 323 s on 16 vCPUs (Intel Xeon).", "PBEsol single point, with a search for lower electronic states, in the DFT code, 2 runs (176 atoms): 17 to 23 s each on one H200.", "RPBE single point, with a search for lower electronic states, in the DFT code, 2 runs (176 atoms): 215 to 451 s each on 16 vCPUs (AMD EPYC, Intel Xeon).", "RPBE single point, with a search for lower electronic states, in the DFT code, 2 runs (176 atoms): 30 s each on one H200.", "r²SCAN single point, with a search for lower electronic states, in the DFT code (176 atoms): 45 s on one H200.", "r²SCAN relaxation, 2 runs (176 atoms): 10 to 11 s each on one H100.", "r²SCAN single point, with a search for lower electronic states, in the DFT code (176 atoms): 49 s on one H100.", "PBEsol single point, with a search for lower electronic states, in the DFT code, 2 runs (176 atoms): 24 s each on one H100.", "RPBE single point, with a search for lower electronic states, in the DFT code (176 atoms): 25 s on one H100."]}